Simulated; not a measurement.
{"material": "amorphous SiO₂/largely crystalline HfO₂ with an oxide layer of 50% Sr and 50% Ti", "family": "dipole layers between amorphous silica and largely crystalline hafnia", "design": {"dopant": "Sr", "codopant": "Ti", "share": 50}, "added_cations_1e14_per_cm2": {"Sr": 3.63, "Ti": 3.63}, "method": "Learned potentials made this structure. NEP89 quenched the two films, and PET-MAD relaxed them, and then, with every mass set to 25 u, melted the middle of the stack at 5000 K, held it at 3200 K for 4.5 ps, cooled it to 1400 K in 9 ps and then to 100 K, and relaxed it. r²SCAN at 500 eV (PAW, Γ point, dipole correction) then relaxed it for up to 12 steps, towards 0.12 eV/Å. Atoms tagged 0 stayed where the potentials put them, and those tagged 2 moved as one body. The undoped stacks' and crystalline oxides' values were calculated beforehand in the DFT code, with the same PAW files. A threshold shift is the vacuum step of a blank, which is the same stack with a layer of HfO₂, less this stack's.", "check_against_measurements": "This method missed its check: for six elements, differences between mean shifts were 0.32 V off, where 0.25 was allowed and predicting no change gives 0.44. That supports a large change's direction, and not its size. The other quantities are unchecked. Measured with Sr alone, in other stacks: the most negative of five caps of unknown dose (Kirsch et al., Applied Physics Letters, 2008), whose shifts were 0.25 to 0.6 V in size (Sivasubramani et al., VLSI Symposium 2007). Measured with Ti alone, in other stacks: about +0.25 V for 1 nm of its oxide (Maeng et al., Applied Physics Letters 96, 082905, 2010).", "limits": "There is no silicon channel, gate metal or fixed charge, and the layer was put at the interface by hand. The potentials have no explicit long-range electrostatics. PET-MAD's energies favour large dipoles more than r²SCAN's do, so it probably exaggerates differences between layers. The slab's free faces can set its gap. The melt's height is fixed by an assumed volume for each oxide, which the added thickness mostly repeats.", "note": "This is one small glass. Its step scatters from glass to glass by 0.6 to 1.2 V, depending on the layer, so only the mean of many is a prediction. A state's shares are as the DFT code divides it among the atoms, and another division would give other shares.", "zero_of_the_shifts": "The blank only adds HfO₂ to HfO₂, which should shift nothing, yet its vacuum step lies 0.26 ± 0.05 V from that of the stack with no layer, for an unknown cause. So the zero of these shifts is unsure by about that much, and those from the blank were mostly more negative than the measured ones.", "threshold_shift_of_all_cells_V": {"mean": -0.597, "standard_error": 0.075, "cells": 128, "mean_from_the_stack_with_no_layer": -0.332}, "r2SCAN": {"vacuum_step_hafnia_less_silica_eV": -2.259, "slab_gap_eV": 2.229, "highest_filled_state_shares": {"O": 0.94, "Si": 0.04, "Hf": 0.0, "Ti": 0.0, "Sr": 0.02}, "lowest_empty_state_shares": {"O": 0.18, "Si": 0.01, "Hf": 0.01, "Ti": 0.8, "Sr": 0.0}, "threshold_shift_V": 0.256, "largest_force_left_eV_per_angstrom": 0.09, "dopants": {"Sr": {"effective_coordination_number": 5.48, "oxygen_bond_angstrom": 2.565, "share_of_its_oxygens_on_Si": 0.57, "share_of_its_oxygens_on_Hf": 0.43}, "Ti": {"effective_coordination_number": 4.98, "oxygen_bond_angstrom": 1.932, "share_of_its_oxygens_on_Si": 0.53, "share_of_its_oxygens_on_Hf": 0.27}}, "Si_O_Si_bridges": 42, "oxygens_on_one_Si": 13, "O_O_bonds": 0}, "structure_from_the_learned_potentials": {"cell_angstrom": [10.5, 10.5, 30.0], "elements": "O O Si O Si Si Si O O O O Si O O O O O O O Si O Si O Si O Si Si O O Si O Si O O O O O Si O O Si O Si Si O O Si O O O O Si Si O O O Si O Si O O O O O O O O Si O Si Si O Hf O O Hf O Hf O O Hf O Hf O O O O O Hf Hf O O Hf O O O O Hf O O Hf O O O O O O O Hf Hf O O O O Hf O Hf O Hf Hf O O Hf Hf Hf O O Hf O O Hf O Hf O O O O Hf O Hf O O O O O O Ti O O Sr O Ti Ti O Ti Sr Sr O Sr O O O O O", "tags": "01110001101101101001010101101101101111000100010111111011000110001001110122111111122221211221121121211211112212212122222112221121222221112211212111111111111111111111", "positions_angstrom": [[1.367, 3.552, 9.397], [10.018, 3.145, 11.248], [6.68, 5.174, 9.925], [2.121, 5.279, 14.265], [2.68, 0.043, 7.602], [1.785, 3.06, 7.9], [7.221, 2.867, 6.285], [1.783, 0.435, 13.716], [9.07, 0.112, 11.232], [1.906, 1.447, 7.834], [6.385, 8.733, 11.553], [5.401, 7.512, 11.502], [5.672, 4.278, 8.989], [4.822, 4.62, 16.331], [5.584, 6.637, 12.878], [3.459, 10.0, 8.948], [4.156, 0.985, 12.488], [0.466, 3.497, 6.975], [2.461, 7.602, 8.927], [9.828, 6.665, 17.083], [6.526, 1.433, 5.884], [0.249, 8.143, 13.556], [8.234, 2.994, 7.638], [7.606, 9.678, 10.982], [9.153, 5.465, 6.908], [6.321, 4.65, 15.711], [5.532, 0.366, 13.11], [6.089, 9.77, 7.118], [6.772, 0.488, 12.059], [1.734, 10.015, 15.048], [8.081, 5.749, 9.226], [10.028, 9.276, 10.97], [1.882, 1.846, 11.451], [5.876, 3.805, 6.498], [10.149, 4.093, 14.56], [8.719, 8.325, 10.928], [5.746, 6.365, 10.424], [1.042, 3.211, 10.949], [10.291, 7.312, 8.221], [7.688, 7.738, 7.696], [4.943, 3.433, 7.809], [0.54, 8.885, 12.174], [8.811, 6.591, 8.028], [9.366, 3.856, 6.755], [3.839, 0.305, 6.454], [3.931, 8.117, 11.073], [5.399, 0.698, 6.85], [1.807, 4.393, 11.827], [5.872, 1.219, 14.517], [8.47, 0.965, 14.836], [6.648, 6.576, 18.711], [0.433, 5.449, 14.472], [5.809, 5.025, 12.723], [5.242, 8.067, 8.908], [6.789, 4.453, 11.482], [9.464, 8.84, 14.265], [3.756, 8.474, 9.479], [8.5, 3.417, 5.366], [6.584, 8.789, 8.286], [4.281, 4.49, 12.667], [0.024, 6.556, 13.353], [1.533, 9.385, 7.305], [3.312, 3.668, 7.598], [7.314, 9.8, 9.334], [4.976, 8.145, 16.607], [0.505, 9.265, 9.698], [5.182, 1.82, 8.041], [2.644, 1.459, 12.812], [6.491, 4.438, 14.078], [2.749, 4.282, 13.106], [1.046, 8.33, 8.484], [3.13, 10.182, 15.852], [8.483, 9.573, 23.1], [4.985, 0.508, 24.627], [0.374, 6.393, 15.863], [1.507, 0.068, 19.366], [1.525, 1.458, 20.825], [4.991, 5.278, 19.321], [10.392, 1.386, 18.878], [5.078, 9.302, 20.832], [10.287, 2.662, 20.536], [10.23, 5.441, 22.818], [1.478, 4.322, 23.104], [3.233, 0.185, 22.815], [3.231, 5.432, 22.809], [0.193, 6.753, 18.486], [10.233, 0.19, 22.807], [10.147, 4.125, 19.156], [1.591, 5.125, 19.054], [6.732, 6.908, 24.2], [1.48, 0.507, 24.628], [5.007, 4.047, 20.992], [4.98, 0.104, 19.151], [1.478, 2.949, 24.578], [8.576, 1.532, 20.714], [8.904, 5.351, 17.302], [4.977, 2.95, 24.582], [8.336, 5.175, 19.255], [3.23, 2.906, 22.622], [8.391, 0.632, 17.208], [6.734, 2.606, 20.563], [8.479, 5.761, 24.634], [3.183, 9.278, 19.001], [1.559, 4.003, 20.868], [3.301, 6.434, 18.775], [10.291, 9.377, 19.062], [10.231, 8.164, 22.621], [6.731, 8.162, 22.617], [6.752, 7.977, 20.416], [10.232, 6.911, 24.206], [4.982, 5.759, 24.623], [5.007, 6.761, 20.692], [10.233, 2.914, 22.62], [8.408, 4.023, 20.992], [3.232, 6.906, 24.197], [3.232, 8.158, 22.613], [10.233, 1.657, 24.202], [6.733, 0.189, 22.81], [6.732, 1.655, 24.205], [3.249, 2.615, 20.533], [5.382, 0.648, 16.994], [8.483, 0.507, 24.628], [1.482, 9.572, 23.099], [3.232, 1.655, 24.206], [10.329, 7.913, 20.443], [4.922, 1.479, 20.712], [8.481, 8.202, 24.573], [3.23, 7.861, 20.437], [4.981, 8.2, 24.571], [8.484, 2.949, 24.576], [4.981, 4.317, 23.103], [6.732, 5.437, 22.812], [8.482, 4.324, 23.105], [1.503, 9.281, 20.972], [6.775, 9.151, 18.738], [8.58, 6.79, 20.429], [1.484, 8.201, 24.572], [4.983, 9.571, 23.099], [6.737, 1.182, 19.131], [8.555, 0.142, 19.212], [1.484, 5.76, 24.629], [1.616, 4.337, 17.245], [6.727, 2.91, 22.624], [6.679, 4.007, 19.046], [3.178, 1.276, 18.821], [8.409, 9.293, 20.897], [7.006, 1.381, 16.06], [2.725, 2.792, 13.806], [0.424, 10.398, 15.963], [3.069, 6.538, 16.214], [5.072, 9.47, 13.862], [6.837, 7.777, 16.947], [5.017, 9.734, 15.681], [7.114, 3.235, 16.23], [9.048, 9.926, 15.655], [3.419, 2.674, 16.702], [8.452, 2.384, 12.63], [1.561, 8.456, 14.537], [9.963, 3.064, 16.743], [7.029, 9.356, 15.853], [8.879, 7.986, 16.9], [1.497, 6.755, 20.611], [3.46, 3.917, 19.009], [6.833, 6.19, 16.011]]}, "structure_after_r2SCAN": {"cell_angstrom": [10.5, 10.5, 30.0], "elements": "O O Si O Si Si Si O O O O Si O O O O O O O Si O Si O Si O Si Si O O Si O Si O O O O O Si O O Si O Si Si O O Si O O O O Si Si O O O Si O Si O O O O O O O O Si O Si Si O Hf O O Hf O Hf O O Hf O Hf O O O O O Hf Hf O O Hf O O O O Hf O O Hf O O O O O O O Hf Hf O O O O Hf O Hf O Hf Hf O O Hf Hf Hf O O Hf O O Hf O Hf O O O O Hf O Hf O O O O O O Ti O O Sr O Ti Ti O Ti Sr Sr O Sr O O O O O", "tags": "01110001101101101001010101101101101111000100010111111011000110001001110122111111122221211221121121211211112212212122222112221121222221112211212111111111111111111111", "positions_angstrom": [[1.367, 3.552, 9.397], [10.092, 3.058, 11.259], [6.696, 5.165, 9.903], [2.451, 5.196, 14.154], [2.68, 0.043, 7.602], [1.785, 3.06, 7.9], [7.221, 2.867, 6.285], [1.935, 0.369, 13.63], [9.119, 0.063, 11.239], [1.906, 1.447, 7.834], [6.486, 8.595, 11.54], [5.403, 7.465, 11.5], [5.672, 4.278, 8.989], [5.256, 4.536, 16.565], [5.54, 6.554, 12.875], [3.459, 10.0, 8.948], [4.261, 0.861, 12.353], [0.466, 3.497, 6.975], [2.461, 7.602, 8.927], [10.133, 6.482, 16.903], [6.526, 1.433, 5.884], [0.524, 8.034, 13.454], [8.234, 2.994, 7.638], [7.661, 9.606, 10.956], [9.153, 5.465, 6.908], [6.618, 4.546, 15.653], [5.61, 0.245, 13.002], [6.089, 9.77, 7.118], [6.82, 0.379, 11.938], [1.972, 9.933, 14.945], [8.081, 5.749, 9.226], [10.079, 9.248, 10.987], [1.986, 1.793, 11.369], [5.876, 3.805, 6.498], [10.476, 4.007, 14.404], [8.793, 8.276, 10.911], [5.707, 6.307, 10.422], [1.102, 3.149, 10.933], [10.291, 7.312, 8.221], [7.688, 7.738, 7.696], [4.943, 3.433, 7.809], [0.679, 8.872, 12.113], [8.811, 6.591, 8.028], [9.366, 3.856, 6.755], [3.839, 0.305, 6.454], [3.957, 8.133, 11.078], [5.399, 0.698, 6.85], [1.876, 4.318, 11.805], [6.0, 1.056, 14.416], [8.654, 0.813, 14.612], [7.06, 6.307, 18.476], [0.76, 5.355, 14.318], [5.875, 4.967, 12.64], [5.242, 8.067, 8.908], [6.916, 4.454, 11.439], [9.707, 8.627, 14.192], [3.756, 8.474, 9.479], [8.5, 3.417, 5.366], [6.584, 8.789, 8.286], [4.422, 4.314, 12.389], [0.383, 6.456, 13.183], [1.533, 9.385, 7.305], [3.312, 3.668, 7.598], [7.314, 9.8, 9.334], [5.281, 8.032, 16.436], [0.505, 9.265, 9.698], [5.182, 1.82, 8.041], [2.773, 1.373, 12.699], [6.448, 4.33, 14.027], [2.937, 4.166, 12.974], [1.046, 8.33, 8.484], [3.37, 10.141, 15.745], [8.896, 9.277, 22.849], [5.398, 0.212, 24.376], [0.698, 6.313, 15.691], [1.904, -0.189, 19.139], [1.913, 1.189, 20.599], [5.373, 4.984, 18.953], [10.783, 1.131, 18.643], [5.472, 9.014, 20.616], [10.686, 2.408, 20.29], [10.644, 5.144, 22.567], [1.892, 4.025, 22.853], [3.646, -0.111, 22.564], [3.645, 5.136, 22.558], [0.522, 6.52, 18.293], [10.646, -0.106, 22.556], [10.538, 3.87, 18.899], [1.961, 4.876, 18.826], [7.146, 6.612, 23.949], [1.894, 0.211, 24.377], [5.408, 3.768, 20.706], [5.345, -0.157, 18.964], [1.892, 2.653, 24.327], [8.997, 1.267, 20.497], [9.26, 5.129, 17.064], [5.391, 2.654, 24.331], [8.724, 4.924, 19.024], [3.644, 2.61, 22.371], [8.688, 0.525, 17.014], [7.12, 2.34, 20.326], [8.893, 5.464, 24.383], [3.583, 9.013, 18.776], [1.942, 3.735, 20.637], [3.649, 6.192, 18.53], [10.698, 9.125, 18.827], [10.645, 7.867, 22.37], [7.145, 7.866, 22.366], [7.128, 7.68, 20.167], [10.646, 6.614, 23.955], [5.395, 5.463, 24.372], [5.397, 6.467, 20.382], [10.646, 2.618, 22.369], [8.823, 3.748, 20.746], [3.646, 6.609, 23.946], [3.645, 7.862, 22.362], [10.647, 1.361, 23.951], [7.147, -0.107, 22.559], [7.146, 1.359, 23.954], [3.637, 2.353, 20.295], [5.713, 0.51, 16.865], [8.897, 0.211, 24.377], [1.895, 9.276, 22.848], [3.646, 1.359, 23.955], [10.717, 7.651, 20.198], [5.293, 1.208, 20.5], [8.895, 7.906, 24.322], [3.628, 7.57, 20.19], [5.395, 7.904, 24.32], [8.897, 2.653, 24.324], [5.395, 4.021, 22.852], [7.146, 5.14, 22.561], [8.896, 4.028, 22.854], [1.905, 9.001, 20.726], [7.091, 8.861, 18.481], [8.965, 6.519, 20.222], [1.898, 7.904, 24.321], [5.397, 9.275, 22.848], [7.134, 0.852, 18.996], [8.986, -0.092, 19.003], [1.898, 5.463, 24.378], [1.976, 4.163, 16.986], [7.14, 2.614, 22.374], [7.104, 3.715, 18.794], [3.556, 1.029, 18.601], [8.8, 9.026, 20.631], [7.287, 1.24, 15.901], [2.939, 2.692, 13.7], [0.649, 10.284, 15.842], [3.368, 6.479, 16.072], [5.193, 9.334, 13.737], [7.167, 7.656, 16.785], [5.276, 9.627, 15.542], [7.423, 3.101, 16.003], [9.276, 9.806, 15.471], [3.756, 2.484, 16.497], [8.432, 2.273, 12.455], [1.844, 8.381, 14.41], [10.336, 2.862, 16.481], [7.323, 9.232, 15.677], [9.167, 7.799, 16.789], [1.882, 6.479, 20.382], [3.785, 3.663, 18.771], [7.176, 6.071, 15.808]]}, "run_times": ["melt and quench of 2 cells with the learned potential PET-MAD, 64 runs (164 atoms): 2,207 to 5,026 s each on 4 vCPUs (AMD EPYC, Intel Xeon).", "r²SCAN relaxation, 128 runs (164 atoms): 118 to 1,129 s each on 16 vCPUs (AMD EPYC, Intel Xeon).", "HSE06 single point, 4 runs (164 atoms): 443 to 894 s each on 16 vCPUs (AMD EPYC, Intel Xeon)."]}